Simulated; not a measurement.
{"material": "amorphous SiO₂/largely crystalline HfO₂ with an oxide layer of 50% Nb and 50% Ta", "family": "dipole layers between amorphous silica and largely crystalline hafnia", "design": {"dopant": "Nb", "codopant": "Ta", "share": 50}, "added_cations_1e14_per_cm2": {"Nb": 3.63, "Ta": 3.63}, "method": "Learned potentials made this structure. NEP89 quenched the two films, and PET-MAD relaxed them, and then, with every mass set to 25 u, melted the middle of the stack at 5000 K, held it at 3200 K for 4.5 ps, cooled it to 1400 K in 9 ps and then to 100 K, and relaxed it. r²SCAN at 500 eV (PAW, Γ point, dipole correction) then relaxed it for up to 12 steps, towards 0.12 eV/Å. Atoms tagged 0 stayed where the potentials put them, and those tagged 2 moved as one body. The undoped stacks' and crystalline oxides' values were calculated beforehand in the DFT code, with the same PAW files. A threshold shift is the vacuum step of a blank, which is the same stack with a layer of HfO₂, less this stack's.", "check_against_measurements": "This method missed its check: for six elements, differences between mean shifts were 0.32 V off, where 0.25 was allowed and predicting no change gives 0.44. That supports a large change's direction, and not its size. The other quantities are unchecked. No measured shift was compared for Nb.", "limits": "There is no silicon channel, gate metal or fixed charge, and the layer was put at the interface by hand. The potentials have no explicit long-range electrostatics. PET-MAD's energies favour large dipoles more than r²SCAN's do, so it probably exaggerates differences between layers. The slab's free faces can set its gap. The melt's height is fixed by an assumed volume for each oxide, which the added thickness mostly repeats.", "note": "This is one small glass. Its step scatters from glass to glass by 0.6 to 1.2 V, depending on the layer, so only the mean of many is a prediction. A state's shares are as the DFT code divides it among the atoms, and another division would give other shares.", "zero_of_the_shifts": "The blank only adds HfO₂ to HfO₂, which should shift nothing, yet its vacuum step lies 0.26 ± 0.05 V from that of the stack with no layer, for an unknown cause. So the zero of these shifts is unsure by about that much, and those from the blank were mostly more negative than the measured ones. This layer's mean shift is negative from the blank and positive from the stack with no layer, so the calculation doesn't show which way it moves a threshold.", "threshold_shift_of_all_cells_V": {"mean": -0.201, "standard_error": 0.067, "cells": 128, "mean_from_the_stack_with_no_layer": 0.063}, "r2SCAN": {"vacuum_step_hafnia_less_silica_eV": -1.731, "slab_gap_eV": 3.6, "highest_filled_state_shares": {"O": 0.94, "Si": 0.0, "Hf": 0.01, "Ta": 0.03, "Nb": 0.02}, "lowest_empty_state_shares": {"O": 0.32, "Si": 0.0, "Hf": 0.03, "Ta": 0.06, "Nb": 0.58}, "threshold_shift_V": 0.181, "largest_force_left_eV_per_angstrom": 0.089, "dopants": {"Nb": {"effective_coordination_number": 4.69, "oxygen_bond_angstrom": 1.917, "share_of_its_oxygens_on_Si": 0.15, "share_of_its_oxygens_on_Hf": 0.55}, "Ta": {"effective_coordination_number": 4.66, "oxygen_bond_angstrom": 1.924, "share_of_its_oxygens_on_Si": 0.05, "share_of_its_oxygens_on_Hf": 0.67}}, "Si_O_Si_bridges": 46, "oxygens_on_one_Si": 4, "O_O_bonds": 0}, "structure_from_the_learned_potentials": {"cell_angstrom": [10.5, 10.5, 30.0], "elements": "O O Si O O O O O O O Si O O O Si Si O O Si Si O O Si Si O O Si O Si Si O Si Si Si Si Si O Si Si O Si O Si O O O O O Si O O O O O O Si O O O O O O O Si O O Si O O O O O Hf O O Hf O O O O O Hf Hf Hf O Hf O O O O Hf O O O Hf O O Hf Hf O O O O O O O Hf O O O Hf Hf Hf O O O O O O O O Hf O O O Hf Hf Hf O Hf O Hf O O Hf O O O O Hf Hf Hf O O O O O Ta O O O O O Nb O O Ta O O Ta O O Nb O Ta O O Nb O O O Nb", "tags": "0101110100101101000010010111110001110000000001010000111101111101111110002112122122111122222122111122112112122111211221212211211212222112112212211111111111111111111111111111", "positions_angstrom": [[8.918, 8.432, 8.447], [3.145, 0.444, 12.192], [9.775, 1.052, 7.214], [7.898, 10.317, 10.22], [9.419, 8.348, 11.059], [5.51, 0.894, 11.085], [4.837, 8.443, 8.045], [9.575, 6.677, 13.082], [6.283, 1.078, 8.661], [0.777, 1.049, 6.626], [6.311, 8.0, 11.866], [5.702, 6.305, 5.617], [0.72, 0.292, 11.163], [4.556, 6.691, 9.966], [7.134, 6.383, 6.489], [1.573, 0.237, 12.563], [3.78, 4.45, 5.362], [2.109, 9.531, 5.501], [1.842, 8.138, 6.343], [5.511, 2.351, 8.015], [7.477, 8.266, 12.924], [2.535, 3.349, 7.316], [4.111, 5.93, 6.013], [8.78, 3.458, 10.496], [6.579, 3.515, 7.793], [9.551, 9.47, 13.466], [0.451, 1.419, 10.028], [1.468, 6.405, 14.371], [9.072, 8.156, 12.64], [8.329, 8.772, 9.925], [4.159, 5.885, 7.637], [8.142, 3.76, 7.515], [2.794, 3.078, 8.885], [1.069, 2.98, 13.577], [2.154, 4.494, 11.349], [10.01, 5.239, 12.464], [8.94, 2.442, 6.914], [2.239, 0.499, 6.199], [9.228, 8.556, 6.857], [8.087, 7.658, 6.087], [5.133, 6.892, 8.48], [8.111, 5.044, 6.49], [3.501, 2.99, 6.051], [4.367, 2.756, 9.084], [4.866, 2.257, 6.541], [10.197, 2.688, 10.71], [2.849, 6.98, 5.694], [3.639, 4.948, 11.785], [3.508, 9.333, 8.375], [3.264, 0.193, 7.481], [6.653, 6.576, 8.031], [2.259, 8.384, 7.912], [6.963, 7.966, 10.355], [0.888, 5.467, 11.617], [1.982, 3.174, 12.258], [4.326, 10.317, 11.293], [0.204, 7.961, 6.399], [2.254, 4.314, 9.75], [7.566, 2.399, 10.673], [5.648, 6.579, 12.254], [5.13, 9.091, 11.983], [0.05, 0.196, 16.065], [8.663, 4.085, 9.026], [6.841, 1.036, 10.194], [3.62, 9.792, 9.914], [8.788, 4.708, 11.521], [4.224, 6.404, 11.52], [1.878, 1.829, 9.393], [10.281, 3.984, 13.484], [9.102, 10.183, 6.604], [2.8, 1.732, 5.269], [9.939, 0.973, 8.833], [10.355, 8.012, 24.305], [5.171, 10.427, 21.033], [4.812, 6.177, 17.354], [6.854, 2.764, 24.307], [1.52, 5.107, 21.088], [1.608, 4.057, 24.679], [3.355, 1.288, 22.917], [3.347, 5.119, 19.324], [10.353, 9.263, 22.721], [3.355, 2.762, 24.305], [1.786, 1.257, 19.209], [10.441, 9.087, 20.422], [9.053, 9.655, 18.48], [6.906, 3.714, 20.655], [8.605, 1.618, 24.731], [3.355, 6.539, 22.919], [6.856, 6.538, 22.919], [8.603, 9.307, 24.679], [8.605, 5.426, 23.206], [5.317, 1.202, 17.373], [10.356, 6.541, 22.915], [1.604, 1.616, 24.729], [0.305, 8.971, 17.131], [6.707, 10.135, 19.056], [6.792, 2.264, 19.147], [10.371, 3.527, 20.693], [3.355, 8.012, 24.306], [5.104, 1.616, 24.731], [1.617, 10.437, 21.07], [4.936, 7.904, 20.821], [10.354, 1.29, 22.919], [5.378, 8.773, 17.157], [1.724, 2.614, 20.784], [5.105, 6.866, 24.731], [4.942, 6.424, 19.384], [6.854, 9.262, 22.722], [10.354, 4.013, 22.725], [8.332, 6.797, 17.551], [6.785, 8.923, 20.688], [7.472, 8.699, 17.463], [6.856, 8.011, 24.306], [5.282, 5.138, 20.972], [10.246, 4.956, 19.194], [5.1, 4.057, 24.68], [8.601, 4.058, 24.681], [4.107, 7.577, 14.895], [6.855, 1.289, 22.919], [7.243, 10.156, 16.019], [8.607, 6.866, 24.731], [5.105, 0.176, 23.206], [8.601, 10.321, 21.045], [1.575, 7.845, 20.766], [3.354, 4.012, 22.721], [3.444, 3.69, 20.67], [8.439, 1.029, 19.368], [1.603, 0.177, 23.204], [5.137, 1.215, 14.48], [5.104, 5.427, 23.207], [5.104, 9.306, 24.679], [8.603, 0.178, 23.206], [6.854, 4.011, 22.723], [10.49, 7.486, 18.827], [3.25, 9.067, 20.572], [1.603, 9.307, 24.677], [8.609, 1.988, 17.461], [8.477, 5.198, 21.053], [3.355, 9.261, 22.722], [10.355, 2.762, 24.307], [1.601, 6.23, 19.387], [1.604, 5.427, 23.207], [1.603, 6.866, 24.731], [3.569, 2.377, 19.041], [8.11, 1.47, 14.676], [8.549, 2.585, 20.919], [1.55, 9.346, 13.393], [3.948, 7.718, 16.782], [1.734, 3.434, 14.996], [5.148, 2.56, 20.887], [1.681, 5.607, 17.331], [1.012, 9.896, 18.753], [10.319, 1.714, 19.541], [9.041, 10.39, 15.038], [6.64, 3.404, 16.082], [0.876, 1.364, 13.552], [0.975, 4.081, 16.599], [8.772, 7.811, 20.66], [3.268, 7.64, 18.852], [6.322, 1.408, 15.715], [1.335, 2.701, 17.711], [3.088, 7.386, 12.141], [8.009, 3.676, 17.242], [6.817, 7.376, 19.281], [8.757, 6.369, 19.322], [7.435, 4.721, 18.821], [9.084, 8.617, 16.052], [2.465, 7.743, 13.914], [3.514, 10.432, 19.109], [9.588, 4.332, 16.42], [2.082, 8.398, 16.375], [5.075, 1.179, 19.289]]}, "structure_after_r2SCAN": {"cell_angstrom": [10.5, 10.5, 30.0], "elements": "O O Si O O O O O O O Si O O O Si Si O O Si Si O O Si Si O O Si O Si Si O Si Si Si Si Si O Si Si O Si O Si O O O O O Si O O O O O O Si O O O O O O O Si O O Si O O O O O Hf O O Hf O O O O O Hf Hf Hf O Hf O O O O Hf O O O Hf O O Hf Hf O O O O O O O Hf O O O Hf Hf Hf O O O O O O O O Hf O O O Hf Hf Hf O Hf O Hf O O Hf O O O O Hf Hf Hf O O O O O Ta O O O O O Nb O O Ta O O Ta O O Nb O Ta O O Nb O O O Nb", "tags": "0101110100101101000010010111110001110000000001010000111101111101111110002112122122111122222122111122112112122111211221212211211212222112112212211111111111111111111111111111", "positions_angstrom": [[8.918, 8.432, 8.447], [3.217, 0.442, 12.197], [9.775, 1.052, 7.214], [7.933, 10.305, 10.216], [9.449, 8.291, 11.034], [5.549, 0.866, 11.08], [4.837, 8.443, 8.045], [9.623, 6.625, 13.096], [6.283, 1.078, 8.661], [0.777, 1.049, 6.626], [6.36, 7.975, 11.87], [5.702, 6.305, 5.617], [0.783, 0.26, 11.166], [4.558, 6.699, 9.974], [7.134, 6.383, 6.489], [1.656, 0.178, 12.558], [3.78, 4.45, 5.362], [2.109, 9.531, 5.501], [1.842, 8.138, 6.343], [5.511, 2.351, 8.015], [7.545, 8.236, 12.915], [2.535, 3.349, 7.316], [4.111, 5.93, 6.013], [8.802, 3.437, 10.49], [6.579, 3.515, 7.793], [9.687, 9.405, 13.401], [0.472, 1.392, 10.03], [1.557, 6.427, 14.449], [9.134, 8.096, 12.619], [8.349, 8.757, 9.926], [4.159, 5.885, 7.637], [8.142, 3.76, 7.515], [2.794, 3.078, 8.885], [1.161, 2.938, 13.539], [2.199, 4.475, 11.332], [10.062, 5.188, 12.477], [8.94, 2.442, 6.914], [2.239, 0.499, 6.199], [9.228, 8.556, 6.857], [8.087, 7.658, 6.087], [5.133, 6.892, 8.48], [8.111, 5.044, 6.49], [3.501, 2.99, 6.051], [4.367, 2.756, 9.084], [4.866, 2.257, 6.541], [10.213, 2.656, 10.714], [2.849, 6.98, 5.694], [3.684, 4.918, 11.765], [3.508, 9.333, 8.375], [3.264, 0.193, 7.481], [6.653, 6.576, 8.031], [2.259, 8.384, 7.912], [6.984, 7.961, 10.351], [0.94, 5.44, 11.646], [2.021, 3.115, 12.188], [4.376, 10.286, 11.288], [0.204, 7.961, 6.399], [2.258, 4.325, 9.732], [7.586, 2.386, 10.67], [5.725, 6.535, 12.223], [5.176, 9.064, 11.999], [0.575, 0.151, 16.05], [8.663, 4.085, 9.026], [6.87, 1.022, 10.182], [3.638, 9.77, 9.923], [8.834, 4.667, 11.542], [4.275, 6.382, 11.536], [1.889, 1.824, 9.391], [10.371, 3.936, 13.495], [9.102, 10.183, 6.604], [2.8, 1.732, 5.269], [9.939, 0.973, 8.833], [10.94, 7.932, 24.238], [5.766, 10.363, 20.967], [5.39, 6.053, 17.312], [7.439, 2.684, 24.24], [2.074, 5.032, 21.015], [2.192, 3.977, 24.612], [3.939, 1.209, 22.851], [3.918, 5.066, 19.289], [10.938, 9.184, 22.654], [3.939, 2.683, 24.238], [2.338, 1.207, 19.129], [11.009, 9.017, 20.361], [9.602, 9.58, 18.417], [7.484, 3.629, 20.6], [9.19, 1.538, 24.665], [3.939, 6.46, 22.853], [7.44, 6.459, 22.852], [9.188, 9.227, 24.612], [9.19, 5.347, 23.14], [5.875, 1.158, 17.333], [10.94, 6.461, 22.849], [2.188, 1.536, 24.663], [0.811, 8.933, 17.073], [7.246, 10.039, 18.961], [7.363, 2.169, 19.128], [10.931, 3.478, 20.619], [3.94, 7.933, 24.24], [5.689, 1.537, 24.664], [2.185, 10.364, 21.002], [5.504, 7.844, 20.743], [10.939, 1.21, 22.852], [5.93, 8.606, 16.911], [2.281, 2.54, 20.718], [5.69, 6.787, 24.664], [5.524, 6.352, 19.326], [7.438, 9.182, 22.656], [10.938, 3.934, 22.658], [8.887, 6.725, 17.482], [7.364, 8.86, 20.614], [7.992, 8.631, 17.368], [7.441, 7.932, 24.239], [5.875, 5.067, 20.909], [10.834, 4.886, 19.081], [5.685, 3.978, 24.613], [9.186, 3.979, 24.614], [4.38, 7.235, 14.829], [7.44, 1.21, 22.853], [7.814, 10.179, 16.008], [9.192, 6.786, 24.665], [5.689, 0.096, 23.14], [9.172, 10.254, 20.968], [2.153, 7.77, 20.693], [3.939, 3.933, 22.655], [4.001, 3.609, 20.606], [9.02, 0.966, 19.286], [2.188, 0.097, 23.137], [5.642, 1.134, 14.44], [5.689, 5.347, 23.14], [5.688, 9.227, 24.613], [9.188, 0.098, 23.14], [7.439, 3.932, 22.657], [11.048, 7.422, 18.766], [3.811, 8.994, 20.498], [2.187, 9.228, 24.611], [9.13, 1.974, 17.386], [9.099, 5.108, 20.977], [3.939, 9.182, 22.655], [10.939, 2.683, 24.24], [2.177, 6.171, 19.314], [2.188, 5.347, 23.14], [2.188, 6.787, 24.665], [4.125, 2.312, 18.979], [8.612, 1.482, 14.632], [9.13, 2.509, 20.864], [1.708, 9.321, 13.447], [4.465, 7.538, 16.679], [1.982, 3.4, 14.878], [5.706, 2.486, 20.83], [2.302, 5.625, 17.238], [1.569, 9.833, 18.696], [10.88, 1.681, 19.437], [9.55, 10.408, 14.995], [7.152, 3.383, 16.032], [0.934, 1.312, 13.553], [1.493, 4.104, 16.556], [9.342, 7.737, 20.601], [3.836, 7.574, 18.76], [6.832, 1.396, 15.654], [1.896, 2.718, 17.652], [3.186, 7.344, 12.253], [8.537, 3.662, 17.17], [7.39, 7.322, 19.21], [9.338, 6.317, 19.246], [7.994, 4.657, 18.778], [9.608, 8.589, 15.988], [2.637, 7.715, 14.058], [4.077, 10.363, 19.049], [10.115, 4.346, 16.382], [2.591, 8.373, 16.243], [5.636, 1.105, 19.237]]}, "run_times": ["melt and quench of 2 cells with the learned potential PET-MAD, 64 runs (172 atoms): 2,566 to 5,999 s each on 4 vCPUs (AMD EPYC, Intel Xeon).", "r²SCAN relaxation, 128 runs (172 atoms): 135 to 1,030 s each on 16 vCPUs (AMD EPYC, Intel Xeon).", "HSE06 single point, 4 runs (172 atoms): 442 to 1,088 s each on 16 vCPUs (AMD EPYC, Intel Xeon)."]}